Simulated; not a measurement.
{"film": "amorphous In–Ga–Zn oxide (In:Ga:Zn = 1:3:6)", "defect": "one added H", "method": "Plane-wave PAW DFT in VASP 6.6.1, with the potentials In_d, Ga_d_GW, Zn, O and H, at 450 eV, in a periodic amorphous cell of about 72 metal atoms, made self-consistent at the one k-point (¼, ¼, ¼). Each run begins with a rough one in PBEsol, which in a charged cell gives a BRMIX warning, as it starts from neutral atoms. Every run is a single point at a structure that r²SCAN relaxed in our DFT code, in a cell that a learned potential had quenched. A defect's structure is a minimum from a search about one site. It needn't be the lowest there, nor its charge the stable one. The cell has one defect for about 100 O, and a uniform background cancels any charge. Its O are matched to the perfect film's by the least movement, which also names any vacant site, and a distance from the defect is from the nearest of that site and its H. r²SCAN and LAK are meta-GGAs, and HSE06 is a screened hybrid. A quadrupole coupling, as NMR sees it, is C_Q = eQV_zz/h, where V_zz is the largest principal value in size of the electric field gradient at the nucleus, with the atoms at rest and no spin. η is that tensor's asymmetry, from 0 to 1, and near 1 the sign of C_Q means little. Q is 2.85783 for ²H, −25.58 for ¹⁷O, 772 for ¹¹⁵In, 107 for ⁷¹Ga and 122 for ⁶⁷Zn, in mb (Pyykkö, Mol. Phys. 116, 1328, 2018), the last good to 8%. The cores are frozen, so their polarisation is left out. The atoms described are any H, any hydroxyl's O, the nearest metal to any H on metal and, where electrons are trapped, the nearby metal or pair of metals whose spheres gain most s electrons in r²SCAN. Beside an H, those must also match the metals that hold the electrons in our DFT code. If that leaves no O or no metal, the most changed one is added, which is that within 4 Å whose 1s level the defect moves most, up or down. In, Ga and Zn count as bonded to O within 2.65, 2.35 and 2.5 Å, and to H within 2.45, 2.2 and 2.25, and H to O within 1.3.", "film's_making": "The film is modelled by 8 cubic, periodic and stoichiometric cells of 154 atoms, with no surface and no hydrogen of their own. A learned potential cooled each from a melt, at 10 K/ps from 1,900 to 700 K, at no pressure. r²SCAN relaxed the cells to zero pressure, though a cube keeps a shear stress of about 1 GPa, and aged them: it put a vacancy (neutral, and +2) or a proton at each O, or a hydride beside each metal atom, relaxed, undid that and relaxed again, and kept any form that was over 0.04 eV lower with no O–O or metal–metal bond. A wider search can still find lower ones. A sputtered or ALD film isn't made so, and its structure may differ.", "known_errors": "Against PySCF's r²SCAN with all electrons in 11 small molecules, the gradients at In, Ga and Zn were on average 10 to 12% too small with the usual potentials, and 2 to 4% with semicore ones, which free the next s and p shells. With either they were about 4% too small at O, and 3% too large at H. In four cells of amorphous InGaZnO₄, semicore potentials raised In's by 10%, Ga's by 9% and Zn's by 4%. No value here is corrected for that. In five defects' cells with the usual potentials, a cutoff of 600 eV or four k-points moved an element's in r²SCAN by under 1% on average. No larger cell was tried, and no second code has repeated a film.", "lab_check": "Against seven measured couplings of Zn, Ga and O in crystalline oxides and hydroxides, r²SCAN's median miss was 20%, which misses our bar of 15%, LAK's 20% and HSE06's 18%. r²SCAN's were 20 to 26% too small at three Ga, 43% at the one Zn, and up to 17% too large at three O. With semicore potentials, which we tried afterwards, its median miss was 18%. We found none at In or H, or in a film.", "series": "Quadrupole couplings: added H atoms in amorphous In–Ga–Zn oxide (In:Ga:Zn = 1:3:6)", "cell": {"name": "cell 6, site 112", "atoms_with_no_defect": "In7 Ga21 Zn42 O84", "side_Å": 12.43, "film's_density_g/cm³": 5.44}, "charge": "−1", "hydrogen_is": "a hydroxyl", "atoms_within_4_Å_of_the_defect_or_described_below,_by_their_numbers_in_this_cell,_xyz_in_Å": "H 154: 0.00 0.00 0.00; O 119: -0.73 0.41 0.52; O 107: 0.96 -1.33 -0.61; Zn 33: -1.48 -0.96 -1.86; Zn 32: -0.52 -0.29 2.54; Zn 34: -2.37 -0.89 0.66; Ga 10: -0.64 2.35 1.04; Zn 60: 1.36 -1.96 1.39; O 151: -1.61 -2.35 -0.48; O 146: 1.46 -0.37 2.54; O 72: 1.18 2.47 1.12; Zn 30: 2.40 1.03 1.47; O 112: -3.00 0.00 -1.05; Ga 18: 0.24 -3.04 -0.93; O 152: -1.29 2.91 -0.68; O 71: -1.16 1.63 2.77; In 1: 2.95 -1.64 -1.11; O 93: 3.56 0.39 0.00; Zn 63: -2.71 1.83 -1.68; O 104: 0.45 -3.66 0.83; O 86: -1.22 -0.70 -3.65; Zn 56: -0.28 3.06 -2.48; Zn 37: -2.15 -2.00 3.02", "about_this_form": ["In r²SCAN this form's highest filled level lies over the conduction edge or within 0.3 eV of it, so in a larger cell the band may take its electrons.", "Its H is bonded as at charge +1, and metals nearby trap the two further electrons. Except in Ga-rich films with no In, such forms nearly always lie over their site's form at +1 in HSE06, even with the Fermi level at the conduction edge.", "The film doesn't go back once this defect is undone, so its changes include a lasting rearrangement."], "nuclei": [{"nucleus": "²H of atom 154", "is": "a hydroxyl's H", "neighbours_(and_how_many_O_each_metal_has)": "nearest O at 0.987 and 1.75 Å; its O has Ga at 2.00 Å (5 O), Zn at 2.10 Å (4 O), Zn at 2.15 Å (3 O)", "C_Q_MHz": {"r²SCAN": 0.225, "LAK": 0.223, "HSE06": 0.226}, "η": {"r²SCAN": 0.03, "LAK": 0.03, "HSE06": 0.03}}, {"nucleus": "¹⁷O of atom 119", "is": "a hydroxyl's O", "neighbours_(and_how_many_O_each_metal_has)": "Ga at 2.00 Å (5 O), Zn at 2.10 Å (4 O), Zn at 2.15 Å (3 O); H at 0.987 Å", "from_the_defect_Å": 0.99, "in_the_perfect_film": "Zn at 1.93 Å (4 O), Zn at 1.95 Å (4 O), Zn at 1.98 Å (4 O), Zn at 2.04 Å (5 O)", "moved_from_there_Å": 2.32, "in_the_perfect_film_in_r²SCAN": {"C_Q_MHz": 2.02, "η": 0.87}, "C_Q_MHz": {"r²SCAN": -5.48, "LAK": -5.74, "HSE06": -5.57}, "η": {"r²SCAN": 0.73, "LAK": 0.66, "HSE06": 0.72}}, {"nucleus": "⁶⁷Zn of atom 32", "is": "a metal with a share of the trapped electrons", "neighbours": "O at 1.99, 2.03 and 2.15 Å; nearest metal Zn at 2.41 Å", "from_the_defect_Å": 2.61, "in_the_perfect_film": "O at 1.95, 1.97, 2.00 and 2.01 Å; nearest metal Zn at 2.75 Å", "moved_from_there_Å": 0.76, "s_electrons_gained_in_r²SCAN": 0.12, "in_the_perfect_film_in_r²SCAN": {"C_Q_MHz": -10.0, "η": 0.62}, "C_Q_MHz": {"r²SCAN": 23.2, "LAK": 24.2, "HSE06": 24.4}, "η": {"r²SCAN": 0.53, "LAK": 0.57, "HSE06": 0.59}}, {"nucleus": "⁶⁷Zn of atom 37", "is": "a metal with a share of the trapped electrons", "neighbours": "O at 1.90, 2.05 and 2.19 Å; nearest metal Zn at 2.41 Å", "from_the_defect_Å": 4.21, "in_the_perfect_film": "O at 1.85, 1.93, 1.98 and 2.11 Å; nearest metal Zn at 2.61 Å", "moved_from_there_Å": 0.21, "s_electrons_gained_in_r²SCAN": 0.07, "in_the_perfect_film_in_r²SCAN": {"C_Q_MHz": -27.3, "η": 0.9}, "C_Q_MHz": {"r²SCAN": -25.0, "LAK": -26.0, "HSE06": -26.7}, "η": {"r²SCAN": 0.72, "LAK": 0.72, "HSE06": 0.7}}], "other_atoms_within_4_Å": {"columns": "the atom (and its neighbours), its distance from the defect in Å, C_Q in MHz in the perfect film in r²SCAN, the same here in r²SCAN, LAK and HSE06, and η here in r²SCAN", "rows": ["O 107 (InGaZn, was InGaZn2) 1.75 -2.42 -1.76 -1.67 -1.84 0.91", "Zn 33 (4 O) 2.57 30.4 42.7 43.1 43.5 0.85", "Zn 34 (4 O) 2.62 34.6 -19.1 -19.5 -20.0 0.72", "Ga 10 (5 O, was 4 O) 2.64 17.6 10.9 11.1 11.5 0.89", "Zn 60 (4 O, was 5 O) 2.76 28.2 20.7 21.2 21.3 0.97", "O 151 (InGaZn2) 2.89 2.56 2.21 2.13 2.18 0.06", "O 146 (InZn3) 2.95 -2.87 2.26 2.14 2.36 0.55", "O 72 (GaZn2) 2.96 4.91 4.67 4.31 4.90 0.50", "Zn 30 (4 O) 2.99 24.2 23.2 23.7 23.7 0.50", "O 112 (GaZn3) 3.17 3.28 -2.63 -2.50 -2.72 0.74", "Ga 18 (5 O) 3.18 -22.4 -25.9 -26.1 -27.0 0.40", "O 152 (InGaZn2) 3.26 3.42 2.87 2.66 3.01 0.47", "O 71 (GaZn3) 3.42 -4.02 -2.90 -2.85 -3.01 0.72", "In 1 (6 O) 3.56 187 -259 -258 -274 0.78", "O 93 (In2Zn2) 3.58 -1.68 -1.89 -1.75 -2.04 0.79", "Zn 63 (4 O) 3.68 17.4 15.9 16.2 16.2 0.71", "O 104 (InGaZn2) 3.78 1.44 1.84 1.83 1.76 0.43", "O 86 (GaZn2) 3.91 5.36 4.65 4.41 4.78 0.39", "Zn 56 (4 O) 3.95 -24.0 -25.5 -25.8 -27.0 0.50"]}, "run_times": ["r²SCAN ground state, with core levels and field gradients, in VASP, 2 runs (154 to 155 atoms): 385 to 434 s each on 16 vCPUs (AMD EPYC, Intel Xeon).", "LAK ground state, with core levels and field gradients, in VASP (155 atoms): 844 s on 16 vCPUs (Intel Xeon).", "HSE06 ground state, with core levels and field gradients, in VASP (155 atoms): 3,062 s on 16 vCPUs (AMD EPYC)."]}